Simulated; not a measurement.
{"formula": "C6H5ClN2O", "space_group": "P2_1/c", "property": "orbital make-up of the electronic states", "method": {"name": "r²SCAN+rVV10, with Löwdin's projections of the states", "program": "our DFT code", "known_error": "In our tests on 61 crystals, our DFT code and VASP agreed within 0.05 eV on a centre and 1 point on a share nine times in ten, but another choice of orbitals often changes a share by 10 to 60% of itself, and typically moves a centre by 0.1 eV, or by 0.3 for an early metal's d and 0.7 for a metal's p."}, "notes": ["Our DFT code projects the states on free atoms' orbitals, made orthogonal by Löwdin's method, and our own script averages over energy, so counts and shares are approximate.", "A shell's centre is the mean energy of the middle 80% of its filled states, over all its element's atoms, and its marks are the means around their 10% and 90% points. Its count includes its share of the bonds, so a formally empty shell has one too.", "What a shell has below the lowest energy that is counted, as in the 2s bands of N, O and F, is left out, so its count can be short.", "Energies are from the valence-band top, and states are counted down to −12 eV. A shell may have gaps between its marks, so its centre is a mean and needn't be a level. Weight in a distant band can pull a mark far out, and the centre too.", "The shares of the highest filled and the lowest empty state are means over any states that are degenerate with them. Those within 0.3 eV can differ, since a flatter band nearby can outweigh that state.", "The rest of the states lies in shells that aren't named, such as most elements' outer s, or in no orbital, as between the atoms.", "The remaining notes are on the crystal's structure and ground state.", "In a crystal of molecules, the gap in r²SCAN+rVV10 was typically 35 to 45% narrower than by G₀W₀ in our tests."], "structure": {"cell": {"a": 6.954, "b": 13.51, "c": 9.59, "beta": 135.68}, "sites": [["C", "4e", 0.0165, 0.1239, 0.1947], ["C", "4e", 0.0403, 0.5237, 0.3221], ["C", "4e", 0.149, 0.5431, 0.7232], ["C", "4e", 0.2572, 0.1546, 0.2535], ["C", "4e", 0.3218, 0.2371, 0.7778], ["C", "4e", 0.4336, 0.0803, 0.2976], ["H", "4e", 0.1129, 0.6223, 0.7117], ["H", "4e", 0.1262, 0.6786, 0.3392], ["H", "4e", 0.2255, 0.497, 0.3683], ["H", "4e", 0.3473, 0.2445, 0.5773], ["H", "4e", 0.4164, 0.128, 0.6858], ["O", "4e", 0.3344, 0.1875, 0.893], ["N", "4e", 0.3569, 0.2003, 0.6685], ["N", "4e", 0.3838, 0.5152, 0.7838], ["Cl", "4e", 0.2509, 0.611, 0.1122]], "relaxed_in": "r²SCAN+rVV10", "starting_structure": "a measured one from the Crystallography Open Database"}, "values": {"filled_shells": {"C 2p": {"electrons_per_atom": 2.6, "centre_eV": -4.91, "lower_mark_eV": -9.6, "upper_mark_eV": -0.9}, "H 1s": {"electrons_per_atom": 0.6, "centre_eV": -6.07, "lower_mark_eV": -10.0, "upper_mark_eV": -3.1}, "O 2p": {"electrons_per_atom": 4.7, "centre_eV": -2.47, "lower_mark_eV": -6.1, "upper_mark_eV": -0.2}, "N 2p": {"electrons_per_atom": 3.9, "centre_eV": -4.32, "lower_mark_eV": -9.5, "upper_mark_eV": -0.6}, "Cl 3p": {"electrons_per_atom": 5.0, "centre_eV": -2.7, "lower_mark_eV": -6.1, "upper_mark_eV": -0.8}}, "shares_within_0.3_eV_of_the_valence_band_top_percent": {"O 2p": 42, "C 2p": 32, "Cl 3p": 12, "N 2p": 10, "H 1s": 1, "the rest": 3}, "shares_within_0.3_eV_of_the_conduction_band_bottom_percent": {"C 2p": 71, "N 2p": 20, "O 2p": 3, "Cl 3p": 1, "the rest": 6}, "shares_of_the_highest_filled_state_percent": {"O 2p": 62, "C 2p": 22, "N 2p": 10, "Cl 3p": 3, "H 1s": 1, "the rest": 3}, "shares_of_the_lowest_empty_state_percent": {"C 2p": 70, "N 2p": 18, "O 2p": 4, "Cl 3p": 1, "the rest": 6}}, "ground_state": {"method": "r²SCAN+rVV10", "program": "our DFT code", "energy_above_hull_meV_per_atom": 268, "magnetic_order": "none"}, "notes_on_the_results": {"notes": ["The remaining notes are on the crystal's structure and ground state.", "Its volume ends 7% smaller than in the measured structure from which it began. The calculation leaves out thermal and zero-point expansion."]}, "run_times": {"this_property": ["Our DFT code, r²SCAN+rVV10 single point with density of states (60 atoms, 48 k-points, 288-point k-mesh for the density of states): 2.9 min on 16 vCPUs (Intel Xeon)."]}}